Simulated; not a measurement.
{"formula": "Li2UO4", "space_group": "Pnma", "property": "Seebeck coefficient against doping and temperature", "of": {"carriers": "holes"}, "method": {"name": "Boltzmann equation at a constant relaxation time, on r²SCAN's bands with spin–orbit coupling", "program": "The DFT code and BoltzTraP2 26.3.1", "known_error": "In our only tests with gaps over 1 eV in r²SCAN, on three oxides and TiCoSb, whose gaps reach 2.2 eV, it fell short of all 14 measured coefficients, typically by a third. Our checks add no k-points between the lines that a note describes, so a value can occasionally be off by several times what they show, above all where many bands cross near an edge, as in a supercell."}, "notes": ["Each mass is that of one parabolic band with as many holes and the same conductivity or Seebeck coefficient.", "While one sign of carrier conducts, the coefficient depends on how the relaxation time changes with energy, and not on its length. The second set of values has scattering in proportion to the density of states, which in doped crystals missed measurements by more, nearly always falling short, and sometimes had the wrong sign.", "Doping only moves the Fermi level in the static crystal's bands, which is crude at 10²¹ per cm³. Phonon drag and polarons are left out, and whether the crystal can be so doped or so heated isn't calculated.", "The remaining notes are on the crystal's structure and ground state.", "Where empty 5f levels set the gap, that in r²SCAN can be far narrower than a hybrid functional's, and we haven't tested it against measurement.", "With spin–orbit coupling a gap in r²SCAN is usually too narrow, so it needn't be nearer the real one than the gap without."], "caution": "Some of these results are doubtful; see the notes after them.", "structure": {"cell": {"a": 10.513, "b": 6.061, "c": 5.11}, "sites": [["Li", "4a", 0, 0, 0], ["Li", "4c", 0.0746, 0.25, 0.4566], ["U", "4c", 0.262, 0.25, 0.0114], ["O", "4c", 0.1033, 0.25, 0.8212], ["O", "4c", 0.413, 0.25, 0.2201], ["O", "8d", 0.1636, 0.0142, 0.2653]], "relaxed_in": "r²SCAN", "starting_structure": "a measured one from the Crystallography Open Database"}, "values": {"net_doping_per_cm3": [1e+18, 1e+19, 1e+20, 1e+21], "seebeck_coefficient_microvolt_per_K": {"300 K": [733, 535, 336, 140], "600 K": [786, 588, 389, 190], "900 K": [812, 614, 415, 216]}, "seebeck_coefficient_with_scattering_by_density_of_states_microvolt_per_K": {"300 K": [722, 524, 325, 124], "600 K": [769, 570, 372, 172], "900 K": [801, 603, 404, 206]}, "seebeck_coefficient_by_axis_microvolt_per_K": {"a": {"300 K": [854, 656, 462, 286], "600 K": [894, 696, 496, 287], "900 K": [891, 693, 494, 288]}, "b": {"300 K": [732, 533, 335, 139], "600 K": [787, 589, 391, 192], "900 K": [814, 616, 418, 218]}, "c": {"300 K": [733, 534, 336, 139], "600 K": [778, 580, 381, 180], "900 K": [802, 603, 405, 204]}}, "conductivity_over_relaxation_time_1e18_per_ohm_m_s": {"300 K": [0.0057, 0.057, 0.57, 5.6], "600 K": [0.0049, 0.049, 0.48, 4.6], "900 K": [0.0039, 0.039, 0.39, 3.7]}, "conductivity_over_relaxation_time_by_axis_1e18_per_ohm_m_s": {"a": {"300 K": [0.00012, 0.0012, 0.013, 0.17], "600 K": [0.0003, 0.003, 0.03, 0.35], "900 K": [0.00037, 0.0037, 0.037, 0.39]}, "b": {"300 K": [0.011, 0.11, 1.1, 10], "600 K": [0.0089, 0.089, 0.89, 8.4], "900 K": [0.0072, 0.072, 0.72, 6.8]}, "c": {"300 K": [0.0065, 0.065, 0.65, 6.4], "600 K": [0.0054, 0.054, 0.54, 5.0], "900 K": [0.0041, 0.041, 0.41, 3.8]}}, "undoped_seebeck_coefficient_microvolt_per_K": {"900 K": 967}, "undoped_seebeck_coefficient_with_scattering_by_density_of_states_microvolt_per_K": {"900 K": 1104}, "undoped_seebeck_coefficient_by_axis_microvolt_per_K": {"a": {"900 K": 1206}, "b": {"900 K": 1024}, "c": {"900 K": 856}}, "undoped_conductivity_over_relaxation_time_1e18_per_ohm_m_s": {"900 K": 8.2e-05}, "undoped_conductivity_over_relaxation_time_by_axis_1e18_per_ohm_m_s": {"a": {"900 K": 7.1e-06}, "b": {"900 K": 0.00015}, "c": {"900 K": 9.1e-05}}, "undoped_carriers_of_each_sign_per_cm3": {"900 K": 1.9e+16}, "fermi_level_below_the_valence_band_top_eV": {"300 K": [-0.17, -0.11, -0.05, 0.03], "600 K": [-0.38, -0.26, -0.14, 0.0], "900 K": [-0.61, -0.43, -0.25, -0.06]}, "conductivity_mass_in_electron_masses": {"300 K": [4.9, 4.9, 4.9, 5.0], "600 K": [5.8, 5.8, 5.8, 6.1], "900 K": [7.2, 7.2, 7.3, 7.7]}, "seebeck_mass_in_electron_masses": {"300 K": [6.4, 6.4, 6.3, 5.6], "600 K": [4.8, 4.8, 4.8, 4.4], "900 K": [3.9, 3.9, 3.9, 3.7]}, "highest_power_factor_over_relaxation_time_1e10_W_per_m_K2_s": {"300 K": 11, "600 K": 17, "900 K": 17}, "doping_at_that_power_factor_per_cm3": {"300 K": 7e+20, "600 K": 1e+21, "900 K": 1e+21}, "seebeck_coefficient_at_that_power_factor_microvolt_per_K": {"300 K": 172, "600 K": 190, "900 K": 216}, "gap_of_these_bands_eV": 1.95}, "ground_state": {"method": "r²SCAN", "program": "dft", "energy_above_hull_meV_per_atom": 0, "magnetic_order": "none"}, "notes_on_the_results": {"notes": ["Those differ slightly, which adds to the error of any difference between the runs, and can by itself fail a check.", "The bands have a gap of 1.95 eV, against a gap of 2.36 eV without spin–orbit coupling. r²SCAN puts empty f bands too low and filled ones too high, so these results would be unreliable if the narrow f bands of U lay near a band edge, which this calculation doesn't tell.", "Within 0.3 eV of their top, the valence bands have maxima at the zone-boundary point k = (0.5, 0.5, 0.5) (one valley, shared by 2 bands), at Γ (one valley, 0.11 eV lower), at Γ (one valley, 0.13 eV lower) and at the zone-boundary point k = (0.5, 0.5, 0) (one valley, 0.28 eV lower). Here k is in the reciprocal axes of the conventional cell. Valleys with a barrier of under 15 meV between them count as one. Where two bands cross, the interpolation can make the crossing look like a valley.", "The sums count the calculated bands' states within 1.2 eV of the band edges, with BoltzTraP2's limit on the Fermi function's argument (fd._FD_XMAX) set to 60. For the second set, our script finds the mean squared velocity at each energy in bins of 0.005 meV, on up to eight randomly shifted k-meshes.", "BoltzTraP2 interpolated the bands from 161 k-points that symmetry leaves distinct, and misses further points near the edges by about 1 meV. The crystal's lattice planes lie up to 10.5 Å apart, so each k-point near a band edge was put on a line of 12 across the zone, at right angles to those planes. As a check, the sums were repeated with lines of half as many, and with a Fourier series that is smoother from one line to the next, each time with other random shifts. That changes the given tables of Seebeck coefficients and conductivities by 4% or less, with a coefficient's size taken as at least 86 μV/K and at most 500.", "The undoped values hang on the gap, and the coefficient above all on the assumption that electrons and holes have the same relaxation time. At 900 K they hold only for a perfect crystal, since a real one's defects can outnumber so few carriers. At 300 and 600 K so few carriers cross the gap that they aren't given.", "The values without an axis are for grains of all orientations side by side. It can conduct under 5% as well along a as it does at best, so the coefficient there is of little use.", "The highest power factor is sought among the dopings of 10¹⁷ to 10²¹ per cm³ that give the coefficient the carriers' own sign, and leave the Fermi level within 0.5 eV of the gap. At 600 and 900 K it is still rising at one of those limits."]}, "run_times": {"this_property": ["r²SCAN+SOC single point with band energies, 2 runs (28 atoms, 36 k-points): 23 s (bands at 30 k-points) and 38 s (bands at 54 k-points) on 16 vCPUs (AMD EPYC).", "r²SCAN+SOC single point with band energies (28 atoms, 36 k-points, bands at 103 k-points): 6.5 min on 16 vCPUs (Intel Xeon).", "BoltzTraP2, band interpolation and Boltzmann transport, 3 runs (28 atoms, 22 bands): from 9 s to 9 s (both of those: 161 irreducible k-points) on 4 vCPUs (AMD EPYC), summing to 27 s.", "BoltzTraP2, band interpolation and search for valleys (28 atoms, 22 bands, 64 irreducible k-points): 2 s on 4 vCPUs (AMD EPYC).", "Together these used 2.0 vCPU-hours."]}}